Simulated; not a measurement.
{"formula": "ZnIn2O4", "space_group": "Pnma", "property": "band gap under pressure", "method": {"name": "r²SCAN, from cells of slightly less and more volume with the shape and atoms relaxed, at 0 K", "program": "dft", "known_error": "In our tests of r²SCAN on nine mostly stiff crystals without moments, the gap's dE/d ln V was on average 1.0 eV from the measured one and its dE/dP 7 meV per GPa, though a soft crystal's error per GPa can be many times that."}, "notes": ["The remaining notes are on the crystal's structure and ground state.", "The gap of an oxide of Zn, Cd, In or tetravalent Sn in r²SCAN is often half the real one."], "caution": "The crystal's structure or ground state is in some doubt; see the notes after the results.", "values": {"gap_slope_with_pressure_meV_per_GPa": 11.0, "gap_slope_with_log_volume_eV": -1.22, "least_direct_gap_slope_with_log_volume_eV": -1.19, "hydrostatic_bulk_modulus_GPa": 111}, "structure": {"cell": {"a": 10.41, "b": 3.284, "c": 10.536}, "sites": [["Zn", "4c", 0.1307, 0.25, 0.0833], ["In", "4c", 0.1115, 0.25, 0.4178], ["In", "4c", 0.139, 0.25, 0.7852], ["O", "4c", 0.0244, 0.25, 0.6132], ["O", "4c", 0.2261, 0.25, 0.2425], ["O", "4c", 0.261, 0.25, 0.9615], ["O", "4c", 0.4591, 0.25, 0.3746]], "relaxed_in": "r²SCAN", "starting_structure": "a calculated one from the Alexandria database"}, "ground_state": {"method": "r²SCAN", "program": "dft", "energy_above_hull_meV_per_atom": 73, "band_gap_eV": 1.23, "magnetic_order": "none"}, "notes_on_the_results": {"notes": ["With 2% less and more volume (steps of 0.02 in ln V), and the shape and atoms relaxed, the pressure changes by +2.29 and −2.15 GPa, which is a bulk modulus of 111 GPa. Each 1% of volume changes a by 0.10%, b by 0.31% and c by 0.59%.", "The r²SCAN gap changes by +24 meV when squeezed and by −25 meV when stretched, so dE/d ln V is −1.22 eV and dE/dP is 11.0 meV per GPa.", "The least direct gap changes by +24 meV when squeezed and by −24 meV when stretched, so its dE/d ln V is −1.19 eV and its dE/dP is 10.7 meV per GPa.", "The remaining notes are on the crystal's structure and ground state.", "Another structure of this formula, one from the Materials Project in space group Fd-3m, lies 40 meV per atom below the crystal."]}, "run_times": {"this_property": ["r²SCAN relaxation in a fixed cell, 6 runs (28 atoms, 108 k-points): from 12 s (3 steps) to 38 s (5 steps) on 16 vCPUs (AMD EPYC), summing to 2.2 min.", "r²SCAN single point with band energies, 3 runs (28 atoms, 32 k-points, bands at 21 k-points): 11 s each on 16 vCPUs (AMD EPYC), summing to 33 s.", "Together these used 45 vCPU-minutes."]}}